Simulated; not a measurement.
{"formula": "AgAu5Zn2", "space_group": "Pbam", "property": "electric field gradients and quadrupole couplings", "method": {"name": "r²SCAN", "program": "dft", "known_error": "These runs use's own PAW data, which differ from the ground state's."}, "notes": ["The gradients are for atoms at rest. Vzz is the tensor's principal value of largest size. A coupling is the size of eQVzz/h, for the isotope's tabulated quadrupole moment Q (Stone, IAEA, INDC(NDS)-0833, 2021). A site's number counts its element's sites in the structure's order.", "Spin–orbit coupling is left out, which can move the gradients at and beside Au. In our tests it moved some heavy elements' by next to nothing, and Bi's in Bi₂Se₃ by over half."], "caution": "Some of these results are doubtful; see the notes after them.", "structure": {"cell": {"a": 5.693, "b": 11.412, "c": 4.093}, "sites": [["Ag", "2a", 0, 0, 0], ["Au", "2c", 0, 0.5, 0], ["Au", "4g", 0.0045, 0.2492, 0], ["Au", "4h", 0.2427, 0.8787, 0.5], ["Zn", "4h", 0.2427, 0.6282, 0.5]], "relaxed_in": "r²SCAN", "starting_structure": "a calculated one from the Alexandria database"}, "values": {"sites": {"Ag": {"Vzz_1e21_V_per_m2": -4.21, "asymmetry": 0.41}, "Au1": {"Vzz_1e21_V_per_m2": -9.01, "asymmetry": 0.72, "Vzz_axis": "at 54° to its shortest bond (to Ag)", "isotope": "197Au", "quadrupole_coupling_size_MHz": 119, "highest_NQR_line_MHz": 64.5}, "Au2": {"Vzz_1e21_V_per_m2": -9.18, "asymmetry": 0.16, "Vzz_axis": "at 36° to its shortest bond (to Au)", "isotope": "197Au", "quadrupole_coupling_size_MHz": 121, "highest_NQR_line_MHz": 61.0}, "Au3": {"Vzz_1e21_V_per_m2": -9.02, "asymmetry": 0.53, "Vzz_axis": "along c", "isotope": "197Au", "quadrupole_coupling_size_MHz": 119, "highest_NQR_line_MHz": 62.4}, "Zn": {"Vzz_1e21_V_per_m2": -0.42, "asymmetry": 0.04, "isotope": "67Zn", "quadrupole_coupling_size_MHz": 1.25, "highest_NQR_line_MHz": 0.375}}}, "ground_state": {"method": "r²SCAN", "program": "dft", "energy_above_hull_meV_per_atom": 29, "magnetic_order": "none"}, "notes_on_the_results": {"notes": ["By Löwdin's projections in the DFT code, Au1's d orbitals hold 9.78 electrons, and dxy + dx²−y² − (dxz + dyz)/2 − dz² is +0.01, with z along the axis of Vzz; Au2's d orbitals hold 9.78 electrons, and dxy + dx²−y² − (dxz + dyz)/2 − dz² is +0.01, with z along the axis of Vzz; Au3's d orbitals hold 9.78 electrons, and dxy + dx²−y² − (dxz + dyz)/2 − dz² is +0.01, with z along the axis of Vzz. These counts move charge from anions to cations, so they compare only between sites with like neighbours, and to about 0.03 electron. A positive imbalance makes Vzz more positive, but uneven p orbitals, which aren't counted, often outweigh it.", "The gradient at Au1, Au2 and Au3 is less sure than the known error says. Those of linear gold(I) were 11 to 38% too small, and those of square-planar gold(III) up to 1.9 mm/s off, most of all where the measured one is near zero.", "At Ag and Zn, a coarser mesh of k-points may change the gradient by up to a quarter, or by 0.04 × 10²¹ V/m² where it is small."]}, "run_times": {"this_property": ["r²SCAN single point with electric field gradients (16 atoms, 704 k-points): 2.8 min on 4 vCPUs (Intel Xeon).", "r²SCAN single point with electric field gradients on a coarser k-mesh as a check (16 atoms, 324 k-points): 57 s on 4 vCPUs (Intel Xeon).", "r²SCAN single point (16 atoms, 324 k-points): 20 s on 16 vCPUs (AMD EPYC).", "Together these used 20 vCPU-minutes."]}}